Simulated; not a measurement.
{"material": "amorphous SiO₂/largely crystalline HfO₂ with an oxide layer of 75% Yb and 25% Sr", "family": "dipole layers between amorphous silica and largely crystalline hafnia", "design": {"dopant": "Yb", "codopant": "Sr", "share": 25}, "added_cations_1e14_per_cm2": {"Sr": 1.81, "Yb": 5.44}, "method": "Learned potentials made this structure. NEP89 quenched the two films, and PET-MAD relaxed them, and then, with every mass set to 25 u, melted the middle of the stack at 5000 K, held it at 3200 K for 4.5 ps, cooled it to 1400 K in 9 ps and then to 100 K, and relaxed it. r²SCAN in VASP at 420 eV (PAW, Γ point, dipole correction) then relaxed it for up to 12 steps, towards 0.12 eV/Å. Atoms tagged 0 stayed where the potentials put them, and those tagged 2 moved as one body. A threshold shift is the vacuum step of a blank, which is the same stack with a layer of HfO₂, less this stack's. The learned potential is poor for open 4f shells, so it melted Lu in place of Yb, and only the DFT relaxation tells the two apart. There Yb is trivalent, with its 4f electrons held in the core, so their levels are left out of the gap. Our DFT code has no PAW file of Eu, Gd or Yb with 4f in the core, so VASP calculated these cells. The undoped ones are our DFT code's.", "check_against_measurements": "This method missed its check: for six elements, differences between mean shifts were 0.32 V off, where 0.25 was allowed and predicting no change gives 0.44. That supports a large change's direction, and not its size. The other quantities are unchecked. Measured with Sr alone, in other stacks: the most negative of five caps of unknown dose (Kirsch et al., Applied Physics Letters, 2008), whose shifts were 0.25 to 0.6 V in size (Sivasubramani et al., VLSI Symposium 2007). No measured shift was compared for Yb.", "limits": "There is no silicon channel, gate metal or fixed charge, and the layer was put at the interface by hand. The potentials have no explicit long-range electrostatics. PET-MAD's energies favour large dipoles more than r²SCAN's do, so it probably exaggerates differences between layers. The slab's free faces can set its gap. The melt's height is fixed by an assumed volume for each oxide, which the added thickness mostly repeats.", "note": "This is one small glass. Its step scatters from glass to glass by 0.6 to 1.2 V, depending on the layer, so only the mean of many is a prediction. A state's shares are of its weight inside VASP's PAW spheres, and another division would give other shares.", "zero_of_the_shifts": "The blank only adds HfO₂ to HfO₂, which should shift nothing, yet its vacuum step lies 0.26 ± 0.05 V from that of the stack with no layer, for an unknown cause. So the zero of these shifts is unsure by about that much, and those from the blank were mostly more negative than the measured ones.", "threshold_shift_of_all_cells_V": {"mean": -0.468, "standard_error": 0.078, "cells": 127, "mean_from_the_stack_with_no_layer": -0.205}, "r2SCAN": {"vacuum_step_hafnia_less_silica_eV": -1.237, "slab_gap_eV": 4.005, "highest_filled_state_shares": {"O": 0.96, "Si": 0.01, "Hf": 0.0, "Yb": 0.03, "Sr": 0.0}, "lowest_empty_state_shares": {"O": 0.14, "Si": 0.0, "Hf": 0.86, "Yb": 0.0, "Sr": 0.0}, "threshold_shift_V": 0.441, "largest_force_left_eV_per_angstrom": 0.141, "dopants": {"Sr": {"effective_coordination_number": 6.18, "oxygen_bond_angstrom": 2.548, "share_of_its_oxygens_on_Si": 0.08, "share_of_its_oxygens_on_Hf": 0.77}, "Yb": {"effective_coordination_number": 5.16, "oxygen_bond_angstrom": 2.2, "share_of_its_oxygens_on_Si": 0.25, "share_of_its_oxygens_on_Hf": 0.67}}, "Si_O_Si_bridges": 45, "oxygens_on_one_Si": 6, "O_O_bonds": 0}, "structure_from_the_learned_potentials": {"cell_angstrom": [10.5, 10.5, 29.0], "elements": "O Si O O Si O O O Si O O O Si Si O O Si O O Si Si Si O O O O O O O Si Si O O Si O Si Si O Si O O O O O O O Si O O Si O Si O Si O Si O O O Si O O O Si O O Si Si O O O O O O Hf O O Hf O Hf O Hf O O Hf O O O O O O Hf O O Hf Hf O O Hf O Hf O O O O O O Hf Hf Hf O Hf O Hf Hf O Hf O O O O Hf O O O Hf Hf O O Hf O O O Hf O O Hf O O O Hf O O O O Yb Yb O O O O O O Sr Yb O Sr O Yb Yb O Yb O", "tags": "1110100111100111100000000110110111001101000010001111101001101001000010112221222212112121221121211111221121111122211211221122122112221211122212211111111111111111111", "positions_angstrom": [[0.161, 8.351, 12.38], [10.44, 9.817, 11.627], [5.967, 6.175, 9.113], [5.727, 4.44, 7.303], [4.029, 8.212, 11.68], [9.86, 3.636, 5.903], [4.069, 10.345, 7.642], [7.623, 7.751, 10.413], [10.438, 1.891, 13.468], [6.83, 3.817, 9.643], [5.481, 7.628, 12.195], [3.89, 1.062, 5.299], [5.192, 7.603, 6.087], [6.211, 0.864, 11.097], [0.982, 4.639, 10.064], [3.229, 5.702, 9.069], [1.624, 5.916, 9.225], [2.062, 2.992, 5.652], [9.553, 6.292, 6.061], [6.739, 4.906, 8.46], [4.602, 10.347, 6.096], [10.162, 10.208, 6.529], [0.714, 2.523, 7.839], [4.682, 3.587, 5.215], [3.867, 2.398, 7.558], [7.931, 7.819, 13.031], [2.618, 1.864, 11.978], [0.279, 1.008, 5.732], [8.885, 2.283, 9.01], [8.502, 8.651, 9.386], [3.622, 2.554, 5.938], [1.279, 7.186, 10.205], [3.847, 9.695, 12.154], [6.948, 8.262, 11.824], [6.201, 0.14, 6.264], [4.479, 6.776, 8.931], [1.152, 7.186, 11.804], [0.54, 1.708, 10.278], [4.22, 1.172, 8.584], [2.908, 1.066, 9.483], [7.399, 4.626, 5.327], [4.439, 8.884, 5.389], [8.222, 4.952, 7.774], [5.248, 6.187, 5.293], [5.498, 1.096, 9.622], [1.017, 6.368, 7.769], [5.783, 4.693, 5.71], [9.318, 7.638, 8.397], [0.338, 5.818, 12.275], [0.08, 4.381, 11.43], [1.442, 10.073, 11.103], [1.991, 1.087, 10.774], [9.972, 0.505, 12.64], [8.778, 4.847, 6.227], [6.76, 9.864, 11.469], [7.301, 9.563, 6.767], [8.658, 9.953, 5.988], [0.313, 3.229, 12.534], [2.69, 7.346, 12.416], [10.303, 7.266, 7.153], [5.469, 1.344, 12.432], [10.142, 0.188, 8.083], [4.367, 7.405, 7.458], [8.108, 3.02, 10.215], [7.586, 9.566, 8.369], [0.325, 8.695, 6.499], [10.347, 1.604, 8.85], [0.586, 2.57, 6.224], [9.043, 4.135, 10.953], [6.732, 8.081, 6.364], [9.415, 9.578, 10.392], [4.119, 7.886, 10.075], [8.77, 9.38, 21.771], [5.271, 6.657, 21.97], [1.771, 8.132, 23.356], [0.027, 5.416, 20.184], [3.512, 1.736, 23.779], [0.017, 0.295, 22.249], [5.264, 4.128, 21.773], [0.017, 5.544, 22.256], [1.232, 1.634, 14.369], [5.273, 8.131, 23.36], [1.705, 0.73, 18.131], [1.978, 7.822, 17.079], [7.018, 0.293, 22.257], [10.289, 0.062, 20.087], [7.016, 1.733, 23.785], [10.204, 2.72, 16.889], [0.021, 9.427, 23.723], [1.768, 6.657, 21.968], [10.052, 7.975, 18.836], [7.093, 1.173, 18.177], [1.767, 1.408, 21.964], [6.711, 10.015, 14.941], [8.765, 2.88, 23.36], [1.722, 4.301, 19.661], [3.787, 0.068, 20.046], [3.295, 2.904, 19.751], [3.542, 1.448, 18.442], [3.394, 2.774, 16.975], [1.765, 2.879, 23.357], [7.024, 9.427, 23.733], [3.176, 5.821, 15.54], [3.638, 9.506, 15.024], [3.52, 6.987, 23.779], [0.338, 7.566, 15.018], [0.232, 2.943, 19.63], [10.346, 1.392, 18.441], [5.298, 9.352, 16.018], [9.155, 6.915, 14.363], [0.017, 1.732, 23.78], [3.518, 5.544, 22.254], [8.77, 6.658, 21.969], [8.741, 9.202, 19.565], [8.92, 4.246, 19.65], [8.767, 1.41, 21.967], [8.73, 3.632, 15.954], [9.004, 2.335, 14.257], [3.523, 9.43, 23.731], [0.022, 6.985, 23.784], [8.77, 0.01, 17.948], [7.01, 6.366, 17.322], [5.276, 9.378, 21.774], [5.268, 1.406, 21.971], [8.792, 5.171, 17.84], [8.772, 8.131, 23.357], [7.018, 5.543, 22.258], [5.315, 5.154, 17.947], [7.204, 2.156, 16.346], [3.518, 0.294, 22.254], [7.008, 4.176, 23.734], [1.774, 9.378, 21.77], [6.989, 4.831, 15.92], [5.265, 2.881, 23.359], [9.722, 5.067, 14.993], [4.976, 2.037, 14.796], [5.306, 9.174, 19.644], [8.759, 4.13, 21.776], [7.022, 6.983, 23.785], [1.765, 4.128, 21.774], [5.12, 4.148, 19.688], [0.01, 4.175, 23.73], [3.514, 4.178, 23.731], [8.404, 7.278, 16.15], [3.516, 5.393, 20.07], [3.478, 6.384, 17.612], [6.883, 1.374, 14.122], [7.04, 8.05, 18.953], [4.004, 7.926, 19.066], [5.556, 2.501, 18.545], [5.477, 7.472, 16.548], [7.013, 4.987, 20.088], [8.341, 2.446, 18.991], [1.786, 9.004, 19.34], [5.32, 3.425, 16.339], [5.27, 10.429, 17.792], [1.707, 3.735, 15.606], [7.554, 1.842, 11.183], [3.575, 0.854, 13.508], [2.44, 7.675, 14.958], [6.992, 0.07, 20.022], [0.059, 6.768, 17.212], [1.57, 5.209, 17.884]]}, "structure_after_r2SCAN": {"cell_angstrom": [10.5, 10.5, 29.0], "elements": "O Si O O Si O O O Si O O O Si Si O O Si O O Si Si Si O O O O O O O Si Si O O Si O Si Si O Si O O O O O O O Si O O Si O Si O Si O Si O O O Si O O O Si O O Si Si O O O O O O Hf O O Hf O Hf O Hf O O Hf O O O O O O Hf O O Hf Hf O O Hf O Hf O O O O O O Hf Hf Hf O Hf O Hf Hf O Hf O O O O Hf O O O Hf Hf O O Hf O O O Hf O O Hf O O O Hf O O O O Yb Yb O O O O O O Sr Yb O Sr O Yb Yb O Yb O", "tags": "1110100111100111100000000110110111001101000010001111101001101001000010112221222212112121221121211111221121111122211211221122122112221211122212211111111111111111111", "positions_angstrom": [[0.152, 8.366, 12.364], [10.438, 9.837, 11.603], [5.964, 6.171, 9.108], [5.727, 4.44, 7.303], [4.042, 8.235, 11.654], [9.86, 3.636, 5.903], [4.069, 10.345, 7.642], [7.624, 7.723, 10.389], [10.543, 1.932, 13.43], [6.845, 3.825, 9.651], [5.486, 7.641, 12.181], [3.89, 1.062, 5.299], [5.192, 7.603, 6.087], [6.22, 0.849, 11.043], [0.978, 4.662, 10.043], [3.233, 5.707, 9.08], [1.629, 5.933, 9.216], [2.062, 2.992, 5.652], [9.553, 6.292, 6.061], [6.739, 4.906, 8.46], [4.602, 10.347, 6.096], [10.162, 10.208, 6.529], [0.714, 2.523, 7.839], [4.682, 3.587, 5.215], [3.867, 2.398, 7.558], [7.968, 7.844, 12.979], [2.638, 1.854, 11.93], [0.279, 1.008, 5.732], [8.884, 2.283, 9.01], [8.498, 8.648, 9.381], [3.622, 2.554, 5.938], [1.284, 7.216, 10.176], [3.81, 9.694, 12.178], [6.96, 8.259, 11.795], [6.201, 0.14, 6.264], [4.479, 6.776, 8.931], [1.166, 7.217, 11.773], [0.544, 1.699, 10.274], [4.22, 1.172, 8.584], [2.907, 1.041, 9.462], [7.399, 4.626, 5.327], [4.439, 8.884, 5.389], [8.222, 4.952, 7.774], [5.248, 6.187, 5.293], [5.526, 1.111, 9.573], [1.017, 6.368, 7.769], [5.783, 4.693, 5.71], [9.318, 7.638, 8.397], [0.32, 5.866, 12.227], [0.1, 4.403, 11.414], [1.437, 10.048, 11.048], [1.996, 1.063, 10.749], [10.033, 0.548, 12.614], [8.778, 4.847, 6.227], [6.752, 9.848, 11.385], [7.301, 9.563, 6.767], [8.658, 9.953, 5.988], [0.438, 3.271, 12.5], [2.709, 7.342, 12.368], [10.303, 7.266, 7.153], [5.454, 1.337, 12.349], [10.142, 0.188, 8.083], [4.367, 7.405, 7.458], [8.119, 3.02, 10.221], [7.586, 9.566, 8.369], [0.325, 8.695, 6.499], [10.347, 1.604, 8.85], [0.586, 2.57, 6.224], [9.058, 4.112, 10.984], [6.732, 8.081, 6.364], [9.392, 9.587, 10.393], [4.135, 7.911, 10.054], [8.969, 9.561, 21.527], [5.47, 6.838, 21.726], [1.971, 8.312, 23.112], [0.227, 5.585, 19.952], [3.712, 1.916, 23.536], [0.217, 0.476, 22.006], [5.463, 4.309, 21.53], [0.217, 5.725, 22.013], [1.348, 1.651, 14.315], [5.472, 8.311, 23.116], [1.902, 0.948, 17.923], [2.176, 7.946, 16.926], [7.218, 0.474, 22.013], [10.482, 0.26, 19.856], [7.216, 1.914, 23.541], [10.394, 2.909, 16.693], [0.22, 9.607, 23.479], [1.968, 6.838, 21.724], [10.235, 8.186, 18.626], [7.269, 1.384, 17.949], [1.967, 1.588, 21.72], [6.85, 10.221, 14.756], [8.964, 3.061, 23.117], [1.906, 4.433, 19.446], [3.984, 0.269, 19.828], [3.492, 3.087, 19.558], [3.744, 1.654, 18.243], [3.552, 3.005, 16.818], [1.964, 3.06, 23.113], [7.223, 9.608, 23.489], [3.465, 5.923, 15.434], [3.804, 9.681, 14.978], [3.72, 7.168, 23.536], [0.611, 7.504, 14.849], [0.402, 3.116, 19.411], [10.538, 1.575, 18.211], [5.5, 9.522, 15.873], [9.374, 6.998, 14.177], [0.216, 1.913, 23.537], [3.718, 5.725, 22.011], [8.969, 6.838, 21.725], [8.934, 9.417, 19.332], [9.115, 4.424, 19.434], [8.967, 1.591, 21.724], [8.861, 3.794, 15.831], [9.126, 2.426, 14.173], [3.722, 9.61, 23.487], [0.221, 7.165, 23.54], [8.949, 0.228, 17.724], [7.22, 6.553, 17.101], [5.475, 9.558, 21.531], [5.468, 1.587, 21.727], [8.981, 5.321, 17.622], [8.971, 8.312, 23.114], [7.217, 5.723, 22.014], [5.54, 5.354, 17.767], [7.302, 2.371, 16.136], [3.717, 0.474, 22.01], [7.208, 4.356, 23.49], [1.974, 9.559, 21.526], [7.16, 5.039, 15.725], [5.464, 3.062, 23.115], [9.826, 5.146, 14.776], [5.071, 2.251, 14.626], [5.519, 9.386, 19.432], [8.958, 4.31, 21.532], [7.222, 7.164, 23.541], [1.964, 4.309, 21.53], [5.321, 4.328, 19.471], [0.21, 4.356, 23.487], [3.713, 4.359, 23.488], [8.668, 7.418, 15.973], [3.698, 5.572, 19.813], [3.669, 6.522, 17.519], [6.981, 1.574, 13.936], [7.236, 8.281, 18.732], [4.226, 8.145, 18.842], [5.734, 2.69, 18.35], [5.703, 7.646, 16.332], [7.216, 5.173, 19.876], [8.519, 2.658, 18.73], [1.985, 9.223, 19.1], [5.432, 3.695, 16.099], [5.481, 10.63, 17.602], [1.855, 3.923, 15.399], [7.565, 1.84, 11.197], [3.632, 0.942, 13.5], [2.684, 7.782, 14.852], [7.192, 0.28, 19.801], [0.252, 6.916, 17.049], [1.75, 5.351, 17.688]]}, "run_times": ["melt and quench of 2 cells with the learned potential PET-MAD, 64 runs (163 atoms): 2,283 to 5,986 s each on 4 vCPUs (AMD EPYC, Intel Xeon).", "r²SCAN relaxation in VASP, 127 runs (163 atoms): 1,312 to 5,011 s each on 16 vCPUs (AMD EPYC, Intel Xeon).", "HSE06 single point in VASP, 4 runs (163 atoms): 970 to 1,998 s each on 16 vCPUs (AMD EPYC)."]}